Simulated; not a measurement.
{"material": "amorphous SiO₂/largely crystalline HfO₂ with an oxide layer of Mg, at 3.6×10¹⁴ cations/cm²", "family": "thinner and thicker dipole layers between amorphous silica and largely crystalline hafnia", "design": {"dopant": "Mg", "codopant": null, "share": 50, "cations": 4}, "added_cations_1e14_per_cm2": {"Mg": 3.63}, "method": "Learned potentials made this structure. NEP89 quenched the two films, and PET-MAD relaxed them, and then, with every mass set to 25 u, melted the middle of the stack at 5000 K, held it at 3200 K for 4.5 ps, cooled it to 1400 K in 9 ps and then to 100 K, and relaxed it. r²SCAN at 500 eV (PAW, Γ point, dipole correction) then relaxed it for up to 12 steps, towards 0.12 eV/Å. Atoms tagged 0 stayed where the potentials put them, and those tagged 2 moved as one body. The undoped stacks' and crystalline oxides' values were calculated beforehand in the DFT code, with the same PAW files. A threshold shift is the vacuum step of a blank, which is the same stack with a layer of HfO₂, less this stack's. The blank's layer has as many cations as this one. What HSE06 adds to the blank is taken from a blank with eight. No cell was tested for whether bonds still join the silica to the hafnia.", "check_against_measurements": "At this dose the method failed its check. With La, Al and Y, mean shifts from the blank were 0.165 V off, where predicting no shift gives 0.166, though the three came out in the measured order. From the stack with no layer, which wasn't the check's zero, they were 0.05 V off. The measured values were interpolated or scaled from other doses, and the other elements and quantities are unchecked at this one. Measured with Mg alone, in other stacks: −0.2 V (Ritzenthaler et al., ICICDT 2015) and −0.5 V (Sato et al., VLSI Symposium 2008), both at unknown doses.", "limits": "There is no silicon channel, gate metal or fixed charge, and the layer was put at the interface by hand. The potentials have no explicit long-range electrostatics. PET-MAD's energies favour large dipoles more than r²SCAN's do, so it probably exaggerates differences between layers. The slab's free faces can set its gap. The melt's height is fixed by an assumed volume for each oxide, which the added thickness mostly repeats.", "note": "This is one small glass. Its step scatters from glass to glass by 0.6 to 1.2 V, depending on the layer, so only the mean of many is a prediction. A state's shares are as the DFT code divides it among the atoms, and another division would give other shares.", "zero_of_the_shifts": "The blank only adds HfO₂ to HfO₂, which should shift nothing, yet its vacuum step lies 0.21 ± 0.05 V from that of the stack with no layer, for an unknown cause. So the zero of these shifts is unsure by about that much, and those from the blank were mostly more negative than the measured ones.", "threshold_shift_of_all_cells_V": {"mean": -0.235, "standard_error": 0.078, "cells": 127, "mean_from_the_stack_with_no_layer": -0.021}, "r2SCAN": {"vacuum_step_hafnia_less_silica_eV": 0.099, "slab_gap_eV": 3.815, "highest_filled_state_shares": {"O": 0.94, "Si": 0.0, "Hf": 0.05, "Mg": 0.0}, "lowest_empty_state_shares": {"O": 0.65, "Si": 0.32, "Hf": 0.01, "Mg": 0.02}, "threshold_shift_V": -1.513, "largest_force_left_eV_per_angstrom": 0.025, "dopants": {"Mg": {"effective_coordination_number": 4.38, "oxygen_bond_angstrom": 2.035, "share_of_its_oxygens_on_Si": 0.62, "share_of_its_oxygens_on_Hf": 0.81}}, "Si_O_Si_bridges": 42, "oxygens_on_one_Si": 11, "O_O_bonds": 0}, "structure_from_the_learned_potentials": {"cell_angstrom": [10.5, 10.5, 27.0], "elements": "O O O O O Si Si Si Si O Si Si O O O O O O O O Si Si O O Si Si O O O O Si O O Si Si O O Si O O Si Si Si Si O Si O O O O O O Si Si O O O Si O O O O O Si O O O O O Si O O Hf O Hf Hf Hf Hf O O O O O O O O O O O Hf O O O O O O O O O O O O O O Hf Hf Hf O O O O O Hf Hf Hf O O O O O Hf Hf Hf Hf Hf Hf O Hf O Hf Hf O O O O O Hf Hf O O Hf O O O Mg Mg O Mg O O O Mg", "tags": "01101001111001001110010101100011110000111111101110000111000000000011100122111121112121122122212112121221121221212121121212212222112211112122211211111111", "positions_angstrom": [[1.5, 6.109, 8.544], [6.413, 10.04, 13.796], [9.113, 0.52, 9.697], [9.453, 1.032, 5.217], [10.253, 4.544, 12.29], [4.208, 8.184, 6.222], [9.647, 2.476, 6.012], [7.501, 7.404, 11.164], [1.881, 0.495, 11.061], [3.084, 9.699, 10.458], [8.042, 5.165, 9.344], [3.072, 6.487, 8.41], [7.533, 4.379, 7.913], [8.315, 6.407, 12.205], [8.498, 3.562, 5.598], [2.8, 2.696, 7.536], [2.052, 1.442, 9.748], [7.877, 4.299, 13.456], [1.953, 8.05, 12.21], [9.347, 2.106, 7.575], [7.524, 4.675, 6.327], [8.652, 4.754, 12.115], [7.769, 8.031, 7.656], [2.189, 4.845, 13.535], [6.704, 9.218, 7.686], [0.161, 6.861, 8.871], [4.237, 8.728, 13.773], [3.265, 4.152, 5.452], [8.193, 6.123, 5.942], [9.105, 8.671, 5.416], [0.584, 4.647, 13.724], [4.639, 3.752, 13.93], [0.382, 10.365, 11.325], [6.659, 0.47, 12.534], [9.963, 10.041, 5.728], [0.976, 9.902, 5.209], [5.645, 8.907, 6.5], [2.952, 1.328, 8.401], [5.541, 0.242, 11.226], [0.429, 3.191, 14.468], [5.159, 7.519, 13.19], [2.238, 8.043, 10.69], [9.243, 10.147, 11.041], [3.747, 5.118, 13.997], [10.368, 5.962, 14.465], [2.338, 2.895, 5.979], [8.574, 8.642, 10.861], [3.312, 7.036, 9.962], [7.155, 6.466, 9.847], [3.351, 7.867, 7.575], [0.69, 3.065, 5.847], [9.98, 10.101, 7.35], [4.397, 5.188, 6.09], [4.815, 10.189, 9.886], [5.795, 9.156, 9.105], [4.188, 6.234, 12.878], [5.934, 4.643, 5.887], [2.359, 10.478, 5.824], [3.961, 5.355, 7.658], [3.424, 9.337, 5.402], [2.252, 0.192, 7.456], [2.692, 1.472, 5.229], [4.458, 0.77, 8.664], [8.807, 7.499, 6.549], [10.143, 7.243, 7.412], [4.354, 6.725, 5.475], [0.782, 8.028, 9.854], [8.421, 2.747, 15.802], [8.094, 4.189, 10.67], [9.003, 0.622, 8.132], [7.481, 0.161, 7.702], [2.436, 1.276, 12.329], [3.973, 4.888, 21.362], [5.123, 3.137, 21.787], [8.109, 8.606, 17.606], [6.736, 3.135, 14.752], [0.577, 6.58, 16.384], [0.454, 9.933, 16.425], [10.373, 3.147, 21.791], [1.59, 10.02, 18.12], [4.897, 8.497, 16.351], [1.47, 3.216, 18.198], [2.681, 3.145, 21.738], [1.56, 4.787, 16.257], [5.444, 4.888, 19.973], [6.645, 3.114, 18.175], [1.653, 6.648, 18.124], [5.443, 8.39, 19.971], [10.37, 10.146, 21.786], [5.039, 10.302, 15.332], [7.928, 10.144, 21.736], [7.97, 8.394, 19.779], [5.444, 1.392, 19.968], [10.024, 8.159, 17.083], [2.678, 10.142, 21.734], [6.23, 1.966, 13.005], [3.912, 10.446, 17.243], [2.722, 1.397, 19.779], [1.184, 1.476, 16.347], [2.721, 8.396, 19.774], [9.222, 2.938, 18.059], [5.12, 10.14, 21.784], [5.118, 6.638, 21.786], [6.771, 4.869, 15.954], [5.714, 6.674, 16.322], [1.309, 10.147, 20.261], [2.807, 1.551, 17.673], [7.972, 4.893, 19.781], [10.369, 6.643, 21.787], [7.628, 7.684, 15.973], [7.927, 6.647, 21.737], [6.848, 10.141, 18.111], [6.562, 3.141, 20.261], [7.729, 1.493, 17.477], [1.312, 3.147, 20.263], [0.866, 10.073, 14.5], [6.978, 6.579, 18.111], [7.973, 1.396, 19.78], [6.249, 1.419, 15.893], [7.93, 3.144, 21.738], [3.038, 4.891, 17.618], [3.971, 8.39, 21.359], [9.221, 8.393, 21.364], [7.901, 4.628, 17.71], [6.558, 6.64, 20.262], [9.224, 4.893, 21.365], [2.677, 6.645, 21.73], [3.976, 1.39, 21.362], [4.224, 6.584, 17.857], [0.074, 3.297, 16.605], [6.56, 10.142, 20.261], [0.193, 8.396, 19.975], [3.913, 3.132, 17.338], [9.081, 10.487, 16.93], [1.968, 8.212, 15.995], [6.171, 6.867, 14.255], [9.225, 1.396, 21.366], [3.218, 8.44, 17.64], [0.194, 1.399, 19.975], [2.722, 4.89, 19.777], [1.307, 6.644, 20.258], [9.62, 5.255, 16.924], [3.95, 5.668, 15.536], [0.193, 4.894, 19.972], [1.58, 1.389, 14.288], [2.263, 8.757, 13.966], [8.23, 0.382, 12.071], [4.185, 2.028, 13.113], [9.556, 5.792, 9.373], [3.601, 0.944, 14.655], [6.108, 7.884, 11.85], [8.071, 6.312, 14.444]]}, "structure_after_r2SCAN": {"cell_angstrom": [10.5, 10.5, 27.0], "elements": "O O O O O Si Si Si Si O Si Si O O O O O O O O Si Si O O Si Si O O O O Si O O Si Si O O Si O O Si Si Si Si O Si O O O O O O Si Si O O O Si O O O O O Si O O O O O Si O O Hf O Hf Hf Hf Hf O O O O O O O O O O O Hf O O O O O O O O O O O O O O Hf Hf Hf O O O O O Hf Hf Hf O O O O O Hf Hf Hf Hf Hf Hf O Hf O Hf Hf O O O O O Hf Hf O O Hf O O O Mg Mg O Mg O O O Mg", "tags": "01101001111001001110010101100011110000111111101110000111000000000011100122111121112121122122212112121221121221212121121212212222112211112122211211111111", "positions_angstrom": [[1.5, 6.109, 8.544], [6.52, 9.787, 13.7], [9.149, 0.455, 9.684], [9.453, 1.032, 5.217], [10.363, 4.292, 12.096], [4.208, 8.184, 6.222], [9.647, 2.476, 6.012], [7.61, 7.265, 11.119], [1.912, 0.414, 11.011], [3.091, 9.635, 10.393], [8.087, 5.093, 9.32], [3.072, 6.487, 8.41], [7.533, 4.379, 7.913], [8.448, 6.228, 12.104], [8.498, 3.562, 5.598], [2.8, 2.696, 7.536], [2.05, 1.412, 9.737], [8.01, 4.087, 13.337], [1.982, 7.902, 12.146], [9.347, 2.106, 7.575], [7.524, 4.675, 6.327], [8.767, 4.564, 12.004], [7.769, 8.031, 7.656], [2.32, 4.537, 13.304], [6.704, 9.218, 7.686], [0.161, 6.852, 8.866], [4.347, 8.484, 13.664], [3.265, 4.152, 5.452], [8.193, 6.123, 5.942], [9.105, 8.671, 5.416], [0.718, 4.358, 13.523], [4.77, 3.532, 13.755], [0.436, 10.268, 11.272], [6.729, 0.253, 12.471], [9.963, 10.041, 5.728], [0.976, 9.902, 5.209], [5.645, 8.907, 6.5], [2.952, 1.328, 8.401], [5.546, 0.109, 11.202], [0.534, 2.906, 14.261], [5.25, 7.276, 13.07], [2.262, 7.988, 10.64], [9.313, 10.016, 10.984], [3.856, 4.872, 13.803], [10.538, 5.678, 14.264], [2.338, 2.895, 5.979], [8.671, 8.501, 10.769], [3.36, 7.001, 9.938], [7.196, 6.376, 9.797], [3.351, 7.867, 7.575], [0.69, 3.065, 5.847], [9.98, 10.101, 7.35], [4.397, 5.188, 6.09], [4.803, 10.137, 9.852], [5.779, 9.118, 9.066], [4.267, 6.018, 12.694], [5.934, 4.643, 5.887], [2.359, 10.478, 5.824], [3.961, 5.355, 7.658], [3.424, 9.337, 5.402], [2.252, 0.192, 7.456], [2.692, 1.472, 5.229], [4.458, 0.77, 8.664], [8.807, 7.499, 6.549], [10.143, 7.243, 7.412], [4.354, 6.725, 5.475], [0.809, 8.034, 9.804], [8.571, 2.45, 15.622], [8.15, 4.047, 10.568], [9.003, 0.622, 8.132], [7.481, 0.161, 7.702], [2.526, 1.129, 12.277], [4.129, 4.539, 21.157], [5.279, 2.788, 21.582], [8.246, 8.27, 17.417], [6.877, 2.858, 14.637], [0.719, 6.26, 16.184], [0.566, 9.612, 16.242], [10.529, 2.798, 21.586], [1.721, 9.684, 17.916], [5.017, 8.176, 16.198], [1.626, 2.896, 17.994], [2.837, 2.796, 21.533], [1.691, 4.457, 16.051], [5.6, 4.54, 19.768], [6.803, 2.786, 17.971], [1.792, 6.308, 17.915], [5.598, 8.041, 19.766], [10.526, 9.797, 21.581], [5.158, 10.017, 15.248], [8.084, 9.795, 21.531], [8.126, 8.045, 19.574], [5.6, 1.043, 19.763], [10.15, 7.825, 16.878], [2.834, 9.793, 21.528], [6.34, 1.75, 12.923], [4.061, 10.118, 17.128], [2.878, 1.048, 19.574], [1.292, 1.162, 16.17], [2.876, 8.047, 19.569], [9.375, 2.618, 17.872], [5.276, 9.792, 21.578], [5.274, 6.29, 21.581], [6.89, 4.574, 15.797], [5.82, 6.358, 16.168], [1.464, 9.798, 20.056], [2.938, 1.231, 17.467], [8.127, 4.544, 19.576], [10.525, 6.294, 21.582], [7.739, 7.378, 15.783], [8.082, 6.298, 21.532], [6.978, 9.807, 17.899], [6.718, 2.792, 20.056], [7.879, 1.153, 17.303], [1.468, 2.798, 20.058], [0.967, 9.799, 14.328], [7.132, 6.259, 17.916], [8.129, 1.047, 19.575], [6.386, 1.132, 15.746], [8.086, 2.795, 21.533], [3.165, 4.549, 17.424], [4.127, 8.041, 21.154], [9.377, 8.044, 21.159], [8.055, 4.301, 17.528], [6.714, 6.291, 20.057], [9.38, 4.544, 21.16], [2.833, 6.296, 21.524], [4.132, 1.041, 21.157], [4.359, 6.238, 17.692], [0.206, 2.987, 16.41], [6.715, 9.793, 20.056], [0.349, 8.047, 19.769], [4.052, 2.803, 17.12], [9.206, 10.155, 16.736], [2.09, 7.906, 15.81], [6.251, 6.558, 14.098], [9.381, 1.047, 21.16], [3.342, 8.098, 17.466], [0.35, 1.05, 19.77], [2.878, 4.542, 19.572], [1.463, 6.296, 20.053], [9.747, 4.94, 16.692], [4.029, 5.416, 15.344], [0.348, 4.546, 19.767], [1.673, 1.118, 14.156], [2.394, 8.517, 13.879], [8.297, 0.201, 12.026], [4.288, 1.794, 13.049], [9.593, 5.742, 9.346], [3.717, 0.673, 14.578], [6.218, 7.735, 11.783], [8.165, 6.026, 14.323]]}, "run_times": ["melt and quench of 2 cells with the learned potential PET-MAD, 64 runs (152 atoms): 2,771 to 5,399 s each on 4 vCPUs (AMD EPYC, Intel Xeon).", "r²SCAN relaxation, 128 runs (152 atoms): 72 to 537 s each on 16 vCPUs (AMD EPYC, Intel Xeon).", "HSE06 single point, 4 runs (152 atoms): 340 to 747 s each on 16 vCPUs (AMD EPYC, Intel Xeon)."]}